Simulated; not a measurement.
{"series": "Selective deposition: a molecule's loss from a layer of aniline on bare C54-TiSi₂(001), by each co-reactant", "what_changes": "the co-reactant", "about": "These values are gathered from the members' own records, and the series may have further members that aren't given here. A pair of members is compared in the methods that have both. The methods disagree on it if two put it in opposite orders, each by more than any stated margin, and it's otherwise too close to tell if one is within that margin. Signs are counted likewise. A percentage is null where the mean size is within the margin. Agreement between methods doesn't show that they're right.", "quantities": [{"quantity": "the energy of the fastest reaction's top, from the reactants, in eV", "methods_and_checks": ["Each member is the first loss from one small, full layer, of a molecule from its better-held half (or of the nearest pairs, for a disulfide). A molecule's going back as it came is left out of the losses by heat. Which sorts were searched depends on what lies near those molecules, such as a proton of the face's, so a difference between members may be their packings' doing. A lower path, or another reaction altogether, may exist. Plane-wave PAW DFT on slabs in the DFT code. Learned potentials proposed the structures, r²SCAN+rVV10 converged them, and any other method is a single point on those. Energies have no zero-point terms. The fastest of the searched reactions is taken for each member, by transition-state theory at 250 °C and 10 Pa, so its sort can change along the series. No rate can exceed the gas's collisions with a site. A star marks what is bound to the surface, and an amorphous face is one small patch, whose sites may not be typical. A product can fall back until its by-product leaves, or until a further step uses it up, which is assumed to take a second. An H atom that splits off an arriving molecule on a metal is assumed not to return. This method's transition states missed our check against measurements: r²SCAN+rVV10 put 18 of 19, mostly of small molecules on silicon and metals, lower against the gas than experiments do, and was off by 0.38 eV on average (76% of their mean size, or 3.7 decades in a rate at 250 °C), and rev-vdW-DF2 by 0.30 eV (59%). A second check judged r²SCAN+rVV10's mean errors by pass marks that we fixed beforehand. Its measurements are mostly of small molecules, and its desorptions mostly of weakly bound ones, near 200 K. The 55 free-energy barriers to desorption from metals were 22% off, mostly too high, which passes, but is no better than guessing one value for all (rev-vdW-DF2 was 30% off, mostly too low, and misses). Without Au and Ag r²SCAN+rVV10's error is 32%, which would miss. The 31 on bare oxides and graphite were 18% off, which passes (rev-vdW-DF2 was 29% off, and misses). The 20 prefactors of desorption were 1.5 decades off, mostly too high, which only just passes, but is no better than guessing one value for all. The 16 free-energy barriers to a first reaction on metals were 26% off, mostly too low, which misses (rev-vdW-DF2 was 26% off, mostly too low, and misses). The 14 free-energy barriers to a layer's decomposition on metals were 51% off, mostly too high, which misses, and is no better than guessing one value for all (rev-vdW-DF2 was 50% off, and misses). The worst was four times too high, in a perfect layer that left its fragments no free site, and 3 more layers gave no value. The 10 chances that a precursor reacts at a collision were 4.2 decades off, too high in 8, which misses, and is no better than guessing one value for all (rev-vdW-DF2 was 4.0 decades off, too high in 8, and misses). About half of those references are our estimates from the dose that saturates a face, whereas the calculation is for its best site. The 12 chances that H₂ or CH₄ reacts at a collision with a metal were 1.6 decades off, too high in 12, which passes (rev-vdW-DF2 was 1.0 decades off, too high in 10, and passes). The 43 full layers' densities were 27% off, which misses. On metals the outcome was right for 42 of 43 molecules that react on heating, and 18 of 27 that leave whole, which misses. Another 5 of its slowest cases hadn't ended. No rate was checked for a precursor of Mo, Ru or Hf, on a native oxide, or for any precursor on a layer. These are calculated steps on ideal slabs, and no forecast of whether or where a film grows, even where the methods agree. A rule that we built on such steps called 22 of 50 published cases of selective deposition rightly (44%), where always saying “no selectivity” gets 25."], "members": [{"member": "H₂ [hydrogen]", "note": "C₆H₆N* + H₂ → aniline + H*. Bonds other than its own changed too, and the energies include that. In r²SCAN+rVV10 its products lie 0.54 eV above that top, which can matter more to its rate. The layer is crowded, in that its weakest molecule gains 0.7 eV less than a lone one in r²SCAN+rVV10. Any one molecule's loss can relieve that, so a fast loss may only thin the layer.", "r²SCAN+rVV10": 0.84, "rev-vdW-DF2": 0.85, "optB88-vdW": 0.91}, {"member": "H₂O [water]", "note": "C₆H₆N* + H₂O → aniline + OH*. Another proposed path, which might be lower, came to nothing in DFT. A stretch of its way has no located saddle, and a higher one may lie there. Its saddle is very loose, or another motion's. In r²SCAN+rVV10 its products lie 0.73 eV above that top, which can matter more to its rate. The layer is crowded, in that its weakest molecule gains 0.7 eV less than a lone one in r²SCAN+rVV10. Any one molecule's loss can relieve that, so a fast loss may only thin the layer.", "r²SCAN+rVV10": 0.04, "rev-vdW-DF2": 0.09, "optB88-vdW": 0.08}], "agreement": {"margin": 0.03, "all methods": {"on_each_member's_sign": {"agree": 2, "disagree": 0}, "on_each_pair's_order": {"agree": 1, "disagree": 0}}, "rev-vdW-DF2 against r²SCAN+rVV10": {"on_each_member's_sign": {"agree": 2, "disagree": 0}, "on_each_pair's_order": {"agree": 1, "disagree": 0}, "mean_difference": 0.03, "mean_absolute_difference_as_percent_of_the_mean_size": 6.8, "mean_absolute_difference_in_changes_between_members_as_percent_of_their_mean_size": 5.0}, "optB88-vdW against r²SCAN+rVV10": {"on_each_member's_sign": {"agree": 2, "disagree": 0}, "on_each_pair's_order": {"agree": 1, "disagree": 0}, "mean_difference": 0.055, "mean_absolute_difference_as_percent_of_the_mean_size": 12.5, "mean_absolute_difference_in_changes_between_members_as_percent_of_their_mean_size": 3.8}}}, {"quantity": "the fastest reaction's barrier from the bound molecule, in eV", "methods_and_checks": ["Each member is the first loss from one small, full layer, of a molecule from its better-held half (or of the nearest pairs, for a disulfide). A molecule's going back as it came is left out of the losses by heat. Which sorts were searched depends on what lies near those molecules, such as a proton of the face's, so a difference between members may be their packings' doing. A lower path, or another reaction altogether, may exist. Plane-wave PAW DFT on slabs in the DFT code. Learned potentials proposed the structures, r²SCAN+rVV10 converged them, and any other method is a single point on those. Energies have no zero-point terms. The fastest of the searched reactions is taken for each member, by transition-state theory at 250 °C and 10 Pa, so its sort can change along the series. No rate can exceed the gas's collisions with a site. A star marks what is bound to the surface, and an amorphous face is one small patch, whose sites may not be typical. A product can fall back until its by-product leaves, or until a further step uses it up, which is assumed to take a second. An H atom that splits off an arriving molecule on a metal is assumed not to return. This method's transition states missed our check against measurements: r²SCAN+rVV10 put 18 of 19, mostly of small molecules on silicon and metals, lower against the gas than experiments do, and was off by 0.38 eV on average (76% of their mean size, or 3.7 decades in a rate at 250 °C), and rev-vdW-DF2 by 0.30 eV (59%). A second check judged r²SCAN+rVV10's mean errors by pass marks that we fixed beforehand. Its measurements are mostly of small molecules, and its desorptions mostly of weakly bound ones, near 200 K. The 55 free-energy barriers to desorption from metals were 22% off, mostly too high, which passes, but is no better than guessing one value for all (rev-vdW-DF2 was 30% off, mostly too low, and misses). Without Au and Ag r²SCAN+rVV10's error is 32%, which would miss. The 31 on bare oxides and graphite were 18% off, which passes (rev-vdW-DF2 was 29% off, and misses). The 20 prefactors of desorption were 1.5 decades off, mostly too high, which only just passes, but is no better than guessing one value for all. The 16 free-energy barriers to a first reaction on metals were 26% off, mostly too low, which misses (rev-vdW-DF2 was 26% off, mostly too low, and misses). The 14 free-energy barriers to a layer's decomposition on metals were 51% off, mostly too high, which misses, and is no better than guessing one value for all (rev-vdW-DF2 was 50% off, and misses). The worst was four times too high, in a perfect layer that left its fragments no free site, and 3 more layers gave no value. The 10 chances that a precursor reacts at a collision were 4.2 decades off, too high in 8, which misses, and is no better than guessing one value for all (rev-vdW-DF2 was 4.0 decades off, too high in 8, and misses). About half of those references are our estimates from the dose that saturates a face, whereas the calculation is for its best site. The 12 chances that H₂ or CH₄ reacts at a collision with a metal were 1.6 decades off, too high in 12, which passes (rev-vdW-DF2 was 1.0 decades off, too high in 10, and passes). The 43 full layers' densities were 27% off, which misses. On metals the outcome was right for 42 of 43 molecules that react on heating, and 18 of 27 that leave whole, which misses. Another 5 of its slowest cases hadn't ended. No rate was checked for a precursor of Mo, Ru or Hf, on a native oxide, or for any precursor on a layer. These are calculated steps on ideal slabs, and no forecast of whether or where a film grows, even where the methods agree. A rule that we built on such steps called 22 of 50 published cases of selective deposition rightly (44%), where always saying “no selectivity” gets 25."], "members": [{"member": "H₂ [hydrogen]", "note": "C₆H₆N* + H₂ → aniline + H*. Bonds other than its own changed too, and the energies include that. In r²SCAN+rVV10 its products lie 0.54 eV above that top, which can matter more to its rate. The layer is crowded, in that its weakest molecule gains 0.7 eV less than a lone one in r²SCAN+rVV10. Any one molecule's loss can relieve that, so a fast loss may only thin the layer.", "r²SCAN+rVV10": 1.04, "rev-vdW-DF2": 0.99, "optB88-vdW": 1.05}, {"member": "H₂O [water]", "note": "C₆H₆N* + H₂O → aniline + OH*. Another proposed path, which might be lower, came to nothing in DFT. A stretch of its way has no located saddle, and a higher one may lie there. Its saddle is very loose, or another motion's. In r²SCAN+rVV10 its products lie 0.73 eV above that top, which can matter more to its rate. The layer is crowded, in that its weakest molecule gains 0.7 eV less than a lone one in r²SCAN+rVV10. Any one molecule's loss can relieve that, so a fast loss may only thin the layer.", "r²SCAN+rVV10": 0.97, "rev-vdW-DF2": 0.83, "optB88-vdW": 0.89}], "agreement": {"margin": 0.03, "all methods": {"on_each_member's_sign": {"agree": 2, "disagree": 0}, "on_each_pair's_order": {"agree": 1, "disagree": 0}}, "rev-vdW-DF2 against r²SCAN+rVV10": {"on_each_member's_sign": {"agree": 2, "disagree": 0}, "on_each_pair's_order": {"agree": 1, "disagree": 0}, "mean_difference": -0.095, "mean_absolute_difference_as_percent_of_the_mean_size": 9.5, "mean_absolute_difference_in_changes_between_members_as_percent_of_their_mean_size": 128.6}, "optB88-vdW against r²SCAN+rVV10": {"on_each_member's_sign": {"agree": 2, "disagree": 0}, "on_each_pair's_order": {"agree": 1, "disagree": 0}, "mean_difference": -0.035, "mean_absolute_difference_as_percent_of_the_mean_size": 4.5, "mean_absolute_difference_in_changes_between_members_as_percent_of_their_mean_size": 128.6}}}, {"quantity": "the fastest reaction's effective free-energy barrier G at 250 °C and 10 Pa, in eV, such that its rate for a site is (kT/h) exp(−G/kT)", "methods_and_checks": ["Each member is the first loss from one small, full layer, of a molecule from its better-held half (or of the nearest pairs, for a disulfide). A molecule's going back as it came is left out of the losses by heat. Which sorts were searched depends on what lies near those molecules, such as a proton of the face's, so a difference between members may be their packings' doing. A lower path, or another reaction altogether, may exist. Plane-wave PAW DFT on slabs in the DFT code. Learned potentials proposed the structures, r²SCAN+rVV10 converged them, and any other method is a single point on those. Energies have no zero-point terms. The fastest of the searched reactions is taken for each member, by transition-state theory at 250 °C and 10 Pa, so its sort can change along the series. No rate can exceed the gas's collisions with a site. A star marks what is bound to the surface, and an amorphous face is one small patch, whose sites may not be typical. A product can fall back until its by-product leaves, or until a further step uses it up, which is assumed to take a second. An H atom that splits off an arriving molecule on a metal is assumed not to return. This method's transition states missed our check against measurements: r²SCAN+rVV10 put 18 of 19, mostly of small molecules on silicon and metals, lower against the gas than experiments do, and was off by 0.38 eV on average (76% of their mean size, or 3.7 decades in a rate at 250 °C), and rev-vdW-DF2 by 0.30 eV (59%). A second check judged r²SCAN+rVV10's mean errors by pass marks that we fixed beforehand. Its measurements are mostly of small molecules, and its desorptions mostly of weakly bound ones, near 200 K. The 55 free-energy barriers to desorption from metals were 22% off, mostly too high, which passes, but is no better than guessing one value for all (rev-vdW-DF2 was 30% off, mostly too low, and misses). Without Au and Ag r²SCAN+rVV10's error is 32%, which would miss. The 31 on bare oxides and graphite were 18% off, which passes (rev-vdW-DF2 was 29% off, and misses). The 20 prefactors of desorption were 1.5 decades off, mostly too high, which only just passes, but is no better than guessing one value for all. The 16 free-energy barriers to a first reaction on metals were 26% off, mostly too low, which misses (rev-vdW-DF2 was 26% off, mostly too low, and misses). The 14 free-energy barriers to a layer's decomposition on metals were 51% off, mostly too high, which misses, and is no better than guessing one value for all (rev-vdW-DF2 was 50% off, and misses). The worst was four times too high, in a perfect layer that left its fragments no free site, and 3 more layers gave no value. The 10 chances that a precursor reacts at a collision were 4.2 decades off, too high in 8, which misses, and is no better than guessing one value for all (rev-vdW-DF2 was 4.0 decades off, too high in 8, and misses). About half of those references are our estimates from the dose that saturates a face, whereas the calculation is for its best site. The 12 chances that H₂ or CH₄ reacts at a collision with a metal were 1.6 decades off, too high in 12, which passes (rev-vdW-DF2 was 1.0 decades off, too high in 10, and passes). The 43 full layers' densities were 27% off, which misses. On metals the outcome was right for 42 of 43 molecules that react on heating, and 18 of 27 that leave whole, which misses. Another 5 of its slowest cases hadn't ended. No rate was checked for a precursor of Mo, Ru or Hf, on a native oxide, or for any precursor on a layer. These are calculated steps on ideal slabs, and no forecast of whether or where a film grows, even where the methods agree. A rule that we built on such steps called 22 of 50 published cases of selective deposition rightly (44%), where always saying “no selectivity” gets 25."], "members": [{"member": "H₂ [hydrogen]", "note": "C₆H₆N* + H₂ → aniline + H*. Bonds other than its own changed too, and the energies include that. In r²SCAN+rVV10 its products lie 0.54 eV above that top, which can matter more to its rate. In r²SCAN+rVV10 that rate is 10^-6.8 s⁻¹. The layer is crowded, in that its weakest molecule gains 0.7 eV less than a lone one in r²SCAN+rVV10. Any one molecule's loss can relieve that, so a fast loss may only thin the layer.", "r²SCAN+rVV10": 2.06, "rev-vdW-DF2": 2.05, "optB88-vdW": 2.32}, {"member": "H₂O [water]", "note": "C₆H₆N* + H₂O → aniline + OH*. Another proposed path, which might be lower, came to nothing in DFT. A stretch of its way has no located saddle, and a higher one may lie there. Its saddle is very loose, or another motion's. In r²SCAN+rVV10 its products lie 0.73 eV above that top, which can matter more to its rate. In r²SCAN+rVV10 that rate is 10^-1.3 s⁻¹. The layer is crowded, in that its weakest molecule gains 0.7 eV less than a lone one in r²SCAN+rVV10. Any one molecule's loss can relieve that, so a fast loss may only thin the layer.", "r²SCAN+rVV10": 1.49, "rev-vdW-DF2": 1.5, "optB88-vdW": 1.7}], "agreement": {"margin": 0.05, "all methods": {"on_each_member's_sign": {"agree": 2, "disagree": 0}, "on_each_pair's_order": {"agree": 1, "disagree": 0}}, "rev-vdW-DF2 against r²SCAN+rVV10": {"on_each_member's_sign": {"agree": 2, "disagree": 0}, "on_each_pair's_order": {"agree": 1, "disagree": 0}, "mean_difference": 0.0, "mean_absolute_difference_as_percent_of_the_mean_size": 0.6, "mean_absolute_difference_in_changes_between_members_as_percent_of_their_mean_size": 3.5}, "optB88-vdW against r²SCAN+rVV10": {"on_each_member's_sign": {"agree": 2, "disagree": 0}, "on_each_pair's_order": {"agree": 1, "disagree": 0}, "mean_difference": 0.235, "mean_absolute_difference_as_percent_of_the_mean_size": 13.2, "mean_absolute_difference_in_changes_between_members_as_percent_of_their_mean_size": 8.8}}}]}